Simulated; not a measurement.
{"formula": "Sc3GaTe6", "space_group": "Cmc2_1", "property": "point defect", "of": {"defect": "interstitial H"}, "method": {"name": "r²SCAN+rVV10 supercell at one k-point, searched from several starting structures in PBEsol, corrected for its size, and set against HSE06's band edges", "program": "VASP 6.6.1, with our DFT code for the band edges and the permittivity, and pydefect 0.10.1 for the correction", "known_error": "Hydrogen's levels were 0.07 eV from measured ones on average in eight semiconductors; formation energies were 0.5 eV off for Schottky and Frenkel pairs, nearly all in halides, and a like calculation of neutral oxygen vacancies was 0.8 eV off."}, "notes": ["Charges from +1 to −1 were calculated, in a supercell of 60 atoms whose images lie 11.5 Å apart. There, at one mean-value k-point, away from Γ, VASP relaxed twelve defect structures with PBEsol, and then, with r²SCAN+rVV10, the best at each charge that the defect held. A relaxation stops, often at its first step in the second functional, once it is predicted to gain under 4 meV more in the first or 8 meV in the second, and that gain is counted. One that runs out of steps may have up to 50 meV left. The size correction (after Kumagai and Oba) uses a static permittivity of 18 to 20 by axis.", "H₂ is taken as no richer than at 1000 K and 1 bar, and all else is at 0 K.", "Only its likeliest places were calculated, so a lower one may have been missed. Only the nearest neighbours are listed, so longer bonds may be left out.", "The remaining notes are on the crystal's structure and ground state.", "Without spin–orbit coupling, a narrow gap in r²SCAN+rVV10 of a compound of Sb, Te, Hg or Tl can be too wide as well as too narrow."], "values": {"host_band_gap_eV": 1.05, "stable_charges": [1, -1], "transition_levels": [{"charges": "+1/-1", "above_valence_band_eV": 0.23, "below_conduction_band_eV": 0.83}], "formation_energy_with_fermi_level_at_valence_band_top_eV": {"+1": 1.21, "-1": 1.66}, "formation_energy_with_fermi_level_in_mid_gap_eV": 1.14, "growth_for_these_energies": {"favours_the_defect": "most", "chemical_potentials_from_elements_at_0_K_eV": {"H": -0.71}, "in_equilibrium_with": ["H₂ gas at 1000 K and 1 bar"]}}, "structure": {"cell": {"a": 11.577, "b": 14.314, "c": 6.951}, "sites": [["Sc", "4a", 0, 0.0924, 0], ["Sc", "8b", 0.1815, 0.4036, 0.11], ["Ga", "4a", 0, 0.2938, 0.6392], ["Te", "4a", 0, 0.2793, 0.267], ["Te", "4a", 0, 0.462, 0.7975], ["Te", "8b", 0.1648, 0.039, 0.3017], ["Te", "8b", 0.1721, 0.225, 0.8374]], "relaxed_in": "r²SCAN+rVV10", "starting_structure": "a calculated one from the Alexandria database"}, "ground_state": {"method": "r²SCAN+rVV10", "program": "our DFT code", "energy_above_hull_meV_per_atom": 108, "magnetic_order": "none"}, "notes_on_the_results": {"notes": ["Aligned by the mean electrostatic potential, HSE06's valence-band top lies 0.17 eV below r²SCAN+rVV10's, and its conduction-band bottom 0.23 eV above r²SCAN+rVV10's, whose gap is 0.65 eV with the supercell's settings. These values leave out spin–orbit coupling, which narrows the ground state's gap by 0.07 eV. Unless it is said below, a deep level stays put while those edges move, so its depth changes by that edge's shift.", "The level (+1/−1) takes more than one electron at once (negative U), and there the charge 0 lies 0.21 eV higher by a hydrogen-like estimate.", "At a charge of +1, it has 1 Te at 1.71 Å. At a charge of −1, it has 2 Sc at 1.99 to 2.04 Å."]}, "run_times": {"this_property": ["Our DFT code, r²SCAN single point, 2 runs (20 atoms): 39 s (16 k-points) and 1.7 min (64 k-points) on 4 vCPUs (Intel Xeon).", "Our DFT code, r²SCAN single point with band energies, 2 runs (20 atoms, 48 k-points): 62 s (bands at 20 k-points) and 2.0 min (bands at 67 k-points) on 16 vCPUs (AMD EPYC).", "Our DFT code, r²SCAN single point with band energies, 2 runs (20 atoms): 1.7 min (54 k-points, bands at 4 k-points) and 2.2 min (48 k-points, bands at 7 k-points) on 4 vCPUs (Intel Xeon).", "Our DFT code, HSE06 single point with band energies (20 atoms, 36 k-points, bands at 3 k-points): 5.1 min on 32 vCPUs (Intel Xeon).", "Our DFT code, r²SCAN DFPT Γ-point phonons, permittivity and Born charges with their ground state (20 atoms, 64 k-points, 240-point k-mesh for the field's response in a reduced basis): 1.9 h on 16 vCPUs (AMD EPYC).", "pydefect, finite-size charge corrections, 12 runs: 2 to 3 s each on 4 vCPUs (AMD EPYC), summing to 25 s.", "Its runs, timed or not, include those on the perfect crystal, and any on an element, but not those behind its hull of competing phases."]}}